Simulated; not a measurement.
{"material": "amorphous Si₈₂N₁₈ at 2.577 g/cm³", "nominal_atomic_percent": {"N": 18.0, "Si": 82.0}, "how_its_cells_were_made": "Learned potentials (NEPs) cooled 6 melts of about 100 atoms (starting temperature 2500 to 3000 K) at 4.9 to 340 K/ps, at the stated density. Of several coolings of each, the amorphous one of lowest energy was annealed by the learned potential PET-MAD. The amorphous ones were 6 from NEP89. VASP, in r²SCAN+rVV10 without spin, then relaxed each glass's atoms at 0 K. Springs hindered gas molecules from forming while it was hot, and where there is Si they also hinder any O from bonding to C or H. The density is an input. So fast a quench leaves far more dangling bonds than a real film has, and the composition may really crystallise or unmix.", "cell": "Number 3 of 6. One cell's values scatter about the glass's.", "atoms_in_the_cell": {"N": 18, "Si": 82}, "structure": {"method": "A learned potential's quench, last relaxed in r²SCAN+rVV10 by our DFT code.", "cubic_cell_side_angstrom": 11.808, "positions_angstrom": {"N": [[5.22, 3.75, 2.74], [3.26, 6.94, 1.55], [1.52, 7.2, 3.79], [7.59, 1.47, 7.18], [8.05, 8.78, 5.73], [6.6, 7.45, 7.86], [4.64, 5.64, 7.04], [7.35, 11.49, 5.17], [5.72, 3.3, 6.17], [0.65, 5.96, 1.47], [3.52, 3.02, 7.2], [3.7, 2.31, 4.48], [2.45, 4.61, 3.12], [4.99, 0.65, 6.51], [7.47, 2.31, 4.3], [6.47, 10.36, 7.49], [7.32, 0.17, 2.43], [8.64, 9.17, 8.61]], "Si": [[1.96, 11.74, 6.08], [2.42, 7.19, 5.29], [2.03, 6.18, 2.48], [0.29, 10.4, 7.09], [1.1, 7.23, 7.16], [4.21, 10.95, 2.6], [5.81, 10.07, 10.68], [4.21, 5.75, 5.34], [3.08, 9.49, 5.34], [8.31, 4.87, 6.22], [5.62, 0.54, 11.05], [5.62, 9.37, 1.18], [6.64, 0.07, 6.66], [0.84, 9.99, 1.84], [7.46, 8.92, 7.37], [4.91, 2.76, 1.29], [8.1, 2.21, 8.71], [1.83, 3.31, 7.38], [11.54, 0.16, 2.26], [2.69, 2.0, 0.78], [3.78, 0.15, 7.7], [1.61, 5.38, 8.31], [1.31, 1.73, 2.58], [10.32, 0.1, 4.24], [11.1, 9.77, 5.05], [10.27, 4.44, 10.57], [3.9, 3.96, 3.85], [5.03, 10.18, 8.51], [7.64, 5.61, 4.03], [4.97, 7.15, 1.83], [9.55, 6.65, 3.21], [5.81, 0.63, 1.63], [4.9, 7.07, 7.99], [0.24, 0.14, 10.36], [4.33, 6.88, 10.31], [4.92, 4.04, 7.54], [10.76, 0.32, 8.02], [0.91, 3.8, 3.5], [10.49, 4.67, 6.86], [9.19, 6.38, 9.91], [8.04, 9.57, 10.23], [7.34, 2.81, 6.0], [2.37, 2.91, 10.51], [6.17, 4.09, 11.51], [3.82, 1.25, 9.74], [1.17, 8.93, 3.87], [10.11, 8.24, 8.82], [7.86, 3.04, 0.88], [7.98, 0.7, 3.95], [10.14, 3.36, 0.79], [10.25, 3.16, 8.68], [9.11, 8.26, 1.55], [6.54, 4.02, 9.2], [2.91, 10.07, 0.78], [0.28, 3.46, 5.68], [2.87, 0.84, 4.02], [0.62, 7.03, 0.08], [11.18, 5.05, 2.26], [2.81, 7.83, 0.07], [6.05, 6.34, 11.8], [8.79, 11.21, 11.73], [11.6, 1.2, 5.92], [0.58, 2.16, 9.0], [7.3, 9.87, 4.54], [0.47, 5.49, 10.25], [11.14, 8.86, 0.51], [9.58, 8.05, 5.19], [10.61, 0.91, 0.29], [6.95, 3.52, 3.09], [4.46, 2.18, 5.99], [5.08, 9.32, 4.2], [7.76, 1.32, 10.92], [5.69, 6.98, 4.02], [3.52, 8.82, 7.54], [1.47, 9.0, 8.58], [2.83, 5.11, 10.24], [10.66, 6.98, 6.93], [7.56, 5.97, 8.22], [2.49, 0.07, 11.22], [7.75, 10.22, 2.05], [11.59, 9.6, 10.12], [8.0, 7.55, 11.47]]}}, "density": {"method": "It's an input.", "g_per_cm3": 2.58}, "pressure": {"method": "The static pressure at that density, in r²SCAN+rVV10 by our DFT code.", "known_error": "It was within 1.5 GPa of VASP's in 19 films. It depends on the quench, and isn't a prediction of a deposited film's stress.", "gpa": 2.4}, "thermal_conductivity": {"method": "Calculated by the harmonic theory of Allen and Feldman, in r²SCAN+rVV10 without spin, by our plane-wave PAW DFT code. That relaxed the cell's atoms again at its volume, to 0.003 eV/Å, and found its force constants by perturbation theory, at 500 eV and the k-point (¼, ¼, ¼). They were interpolated to 4×4×4 wavevectors. The long-ranged forces of the Born charges are left out in this cell, where the filled and empty levels at that k-point, which may be a defect's, lie within 0.5 eV, and the levels there are smeared by 0.05 eV. A mode's diffusivity sums its couplings to the others by the heat flux, and we gave that sum's delta function a Gaussian's standard deviation of 1.2 meV, which is four spacings of the lower half of the modes. The modes have Bose–Einstein statistics, and the structure is frozen at every temperature. Anharmonicity, the long free paths of sound waves, any electrons' heat and a film's interfaces are left out.", "known_error": "It failed its check, and can read far too low. For 17 films of silicon nitride, silicon and carbon at room temperature, it gave a median 0.7 of the measured value, and 0.4 to 1.0 for eight in ten. It told them apart no better than one constant does. Hydrogenated silicon came out at a third of the measured value, and a bulk diamond-like carbon at under a tenth. Three carbon films read 0.8 to 1.5 at room temperature, and 0.4 to 0.9 at 100 K.", "cautions": ["Some of these results are doubtful; see the notes after them."], "at_300_k_w_per_m_k": 0.809, "along_x_y_and_z_at_300_k_w_per_m_k": [0.73, 0.829, 0.866], "by_temperature_w_per_m_k": {"100 K": 0.451, "150 K": 0.615, "200 K": 0.712, "250 K": 0.771, "300 K": 0.809, "400 K": 0.851, "500 K": 0.872, "600 K": 0.885}, "notes_on_the_results": {"cautions": ["In this cell, halving or doubling the Gaussian changes the value at 300 K by 11%.", "In this cell, halving or doubling the Gaussian changes the value at 100 K by 19%."]}}, "run_times": ["r²SCAN+rVV10 relaxation, perturbation theory and Allen–Feldman sums in our DFT code (100 atoms): 632 s on 16 vCPUs (AMD EPYC)."]}